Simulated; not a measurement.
{"formula": "Ag5SbS4", "space_group": "Cmc2_1", "property": "relaxed structure and ground state", "method": {"name": "SCAN", "program": "VASP 6.6.1", "in_general": "The crystal is relaxed with density functional theory in VASP, a plane-wave PAW code, using SCAN, a meta-GGA functional, with spin. DFT starts from a learned potential's guess (PET-MAD or PET-OMat) where that lies near the starting structure, and from the starting structure too where the guess goes far. A few collinear magnetic orders are tried wherever a moment survives, and the relaxation keeps the starting symmetry unless such an order lowers it. All this is at 0 K, for perfectly ordered crystals, without zero-point energy, spin–orbit coupling, a Hubbard U or long-range dispersion forces. VASP gives the energies, forces and stresses, and our own optimiser moves the atoms and the cell, with the stress corrected for the finite cutoff."}, "values": {"volume_Å3_per_atom": 21.12, "density_g_per_cm3": 6.21, "formation_energy_eV_per_atom": -0.146, "band_gap_eV": 0.92, "least_direct_gap_eV": 0.92, "magnetic_order": "none"}, "structure": {"cell": {"a": 7.751, "b": 12.356, "c": 8.82}, "sites": [["Ag", "4a", 0, 0.144, 0], ["Ag", "8b", 0.1934, 0.0583, 0.3513], ["Ag", "8b", 0.1844, 0.3792, 0.1627], ["Sb", "4a", 0, 0.3246, 0.5641], ["S", "4a", 0, 0.0226, 0.6534], ["S", "4a", 0, 0.4846, 0.9736], ["S", "8b", 0.233, 0.2654, 0.3952]], "relaxed_in": "SCAN", "starting_structure": "a measured one from the Crystallography Open Database", "before_relaxation": {"space_group": "Cmc2_1", "cell": {"a": 7.833, "b": 12.458, "c": 8.527}, "sites": [["Ag", "4a", 0, 0.1451, 0], ["Ag", "8b", 0.1861, 0.0648, 0.3393], ["Ag", "8b", 0.1856, 0.3769, 0.1554], ["Sb", "4a", 0, 0.3309, 0.5687], ["S", "4a", 0, 0.0276, 0.6461], ["S", "4a", 0, 0.4858, 0.964], ["S", "8b", 0.2294, 0.267, 0.4008]]}}, "measured": ["Measured at an unlisted temperature: a = 7.833 Å, b = 12.458 Å and c = 8.527 Å (Leitl et al., Mineralogical Magazine, 2009; COD 9013429). The relaxed volume is 1.5% larger. In the measured cell, the relaxed fractional coordinates put every atom within 0.12 Å of its measured place."], "notes_on_the_results": {"notes": ["Relaxed Ag₅SbS₄: space group Cmc2_1, 20 atoms in the primitive cell, 21.12 Å³ per atom, 6.21 g/cm³", "Neighbours: Ag1 has 3 S (1 at 2.46 and 2 at 2.53 Å) and 2 Ag at 3.20 Å [AgS₃ trigonal plane]. Ag2 has 4 S (3 at 2.51 to 2.66 and 1 at 3.09 Å) and 4 Ag at 2.93 to 3.20 Å [1 more S at 3.68 Å]. Ag3 has 4 S at 2.51 to 3.03 Å and 3 Ag (1 at 2.86, 1 at 2.93 and 1 at 3.01 Å) [AgS₄, with angles of 85 to 154°; 1 more S at 3.52 Å]. Sb has 3 S (2 at 2.45 and 1 at 2.49 Å) [SbS₃ trigonal pyramid]. S1 has 7 Ag (5 at 2.46 to 2.73 and 2 at 3.09 Å). S2 has 1 Sb at 2.49 Å and 4 Ag (2 at 2.55 and 2 at 2.66 Å). S3 has 1 Sb at 2.45 Å and 4 Ag (3 at 2.51 to 2.61 and 1 at 3.03 Å). The shortest Ag–Sb distance is 3.62 Å.", "Formation energy: −0.146 eV per atom, from fcc Ag (space group Fm-3m), rhombohedral Sb (space group R-3m) and orthorhombic S₈ (space group Fddd).", "Magnetism: no moments survive from a start with parallel spins.", "Band gap (SCAN): 0.92 eV, direct, at Γ."]}, "run_times": {"this_calculation": ["VASP, SCAN single point (20 atoms, 16 k-points, spin-polarised, light settings): 15 min on 4 vCPUs (Intel Xeon).", "VASP, SCAN single point, 2 runs (20 atoms): 8.6 min (48 k-points) and 13 min (64 k-points) on 16 vCPUs (AMD EPYC).", "The learned potential PET-OMat, finite-difference Hessian to precondition DFT's relaxation, 2 runs (20 atoms): 10 to 11 s each on 4 vCPUs (Intel Xeon).", "VASP, SCAN relaxation, 2 runs (20 atoms): 35 min (16 k-points, 9 steps) and 39 min (36 k-points, 7 steps) on 16 vCPUs (AMD EPYC).", "VASP, SCAN single point with band energies (20 atoms, 48 k-points, bands at 81 k-points): 40 min on 16 vCPUs (AMD EPYC).", "Together these used 37 vCPU-hours."]}}